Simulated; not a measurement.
{"formula": "CaMgGe2O6", "space_group": "C2/c", "property": "point defect", "of": {"defect": "Mg on Ca's site"}, "method": {"name": "HSE06 supercell at one k-point, with the atoms held where r²SCAN left them after a search in PBEsol, and corrected for its size", "program": "VASP 6.6.1, with our DFT code for the band gap and the permittivities, and pydefect 0.10.1 for the correction", "known_error": "This sort of defect wasn't checked systematically, but donors' levels deeper than 0.1 eV were 0.3 eV from measured ones on average, and anion vacancies' 0.5 eV."}, "notes": ["Charges from +4 to −2 were calculated, in a supercell of 80 atoms whose images lie 10.1 Å apart. There, at one mean-value k-point, away from Γ, VASP relaxed 20 defect structures with PBEsol, and then, with r²SCAN, the best at each charge that the defect held. A relaxation stops, often at its first step in the second functional, once it is predicted to gain under 4 meV more in the first or 8 meV in the second, and that gain is counted. One that runs out of steps may have up to 50 meV left. The size correction (after Kumagai and Oba) uses a static permittivity of 8.4 to 9.5 by axis.", "The remaining notes are on the crystal's structure and ground state.", "The gap in r²SCAN is typically 20 to 30% too narrow, by our tests."], "caution": "Some of these results are doubtful; see the notes after them.", "structure": {"cell": {"a": 10.124, "b": 8.95, "c": 5.432, "beta": 105.28}, "sites": [["Ca", "4e", 0, 0.1949, 0.25], ["Mg", "4e", 0, 0.5886, 0.25], ["Ge", "8f", 0.2156, 0.0991, 0.7727], ["O", "8f", 0.1081, 0.4089, 0.1333], ["O", "8f", 0.1355, 0.2633, 0.6591], ["O", "8f", 0.1411, 0.0286, 0.0144]], "relaxed_in": "r²SCAN", "starting_structure": "a calculated one from the Materials Cloud three-dimensional crystals database, as copied in the data set Massive Atomic Diversity"}, "values": {"stable_charges": null, "transition_levels": null}, "ground_state": {"method": "r²SCAN", "program": "our DFT code", "energy_above_hull_meV_per_atom": 0, "magnetic_order": "none"}, "notes_on_the_results": {"notes": ["VASP then ran HSE06 on three of the defect's structures and on the perfect cell, with the atoms held. Those are the states that were stable in r²SCAN or might become so, and the hybrid hasn't tested any other charge. The valence-band top is the perfect cell's highest level, moved by r²SCAN's step from its k-point to the true top, and the gap of 5.2 eV is HSE06's by our DFT code.", "Its levels in HSE06 aren't settled, since the study in r²SCAN, with self-interaction taken out, traps a hole on it, and the hybrid binds it less than that study does, and by under 0.6 eV if at all, on a structure from that study.", "Counting from the valence-band top, the study from r²SCAN's energies, in the same gap, has (+1/0) at 0.89 eV. That study's energy at a charge of +1 isn't plain r²SCAN's, whose self-interaction tends to spread a carrier. The trapped hole's energy is taken from its orbital, as calculated in the same structure without that carrier. Not all of that study's levels are settled.", "These further numbers aren't settled. By HSE06's own states, at +3, +1 and 0, (+3/+1) lies 0.18 eV above the valence-band top, and (+1/0) lies 0.41 eV above the valence-band top.", "An electron that might trap itself beside it wasn't sought. Places off the site weren't searched at a charge of 0, and so small an ion may lie lower at one."]}, "run_times": {"this_property": ["Our DFT code, r²SCAN single point (20 atoms, 48 k-points): 13 s on 4 vCPUs (AMD EPYC).", "Our DFT code, HSE06 single point with band energies (20 atoms, 30 k-points, bands at 1 k-point): 58 s on 16 vCPUs (AMD EPYC).", "Our DFT code, r²SCAN single point with band energies (20 atoms, 90 k-points, bands at 4 k-points): 18 s on 4 vCPUs (AMD EPYC).", "Our DFT code, r²SCAN DFPT Γ-point phonons, permittivity and Born charges with their ground state (20 atoms, 48 k-points, further k-points of its own for the field's response): 53 s on 16 vCPUs (Intel Xeon).", "pydefect, finite-size charge corrections, 32 runs: 2 to 3 s each on 4 vCPUs, summing to 69 s.", "Its runs, timed or not, include those on the perfect crystal, and the semilocal search for the defect's structures."]}}